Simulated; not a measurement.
{"formula": "Al7BN8", "space_group": "Cm", "property": "phonon-limited carrier mobility", "of": {"carriers": "electrons"}, "method": {"name": "Iterated Boltzmann equation with all phonons and electron–phonon matrix elements in PBEsol at the structure given, dipoles and quadrupoles included, on bands that our own script fitted to HSE06's, without spin–orbit coupling", "program": "ABINIT 10.8.3, and our DFT code for HSE06's bands", "known_error": "It leaves out defects, dopants and two-phonon scattering, and in our tests on ten mobilities it gave 0.7 to 3.2 times the measured value, and typically 1.7 times."}, "notes": ["The mobility is the ordered model's. Order can split the bands' edges, and scattering by disorder is left out, so the disordered alloy's may be several times lower.", "The conductivity mass is the harmonic mean over three axes.", "The permittivities are PBEsol's, with its gap widened by 1.38 eV, as much as HSE06 widens it between PBEsol's edges. 1/ε∞ − 1/ε₀, together with the polar phonons' energy, sets how strongly those of long wavelength scatter. The polar phonons that scatter most may lie below the highest. At shorter wavelengths the scattering keeps more of PBEsol's own screening.", "Values without an axis are means over directions.", "The acoustic phonons' share is that of the resistivity's mean over directions, on the coarser mesh of wavevectors.", "The remaining notes are on the crystal's structure and ground state.", "The gap in r²SCAN is typically 20 to 30% too narrow, by our tests."], "values": {"drift_mobility_300K_cm2_per_V_s": 280, "principal_drift_mobility_300K_cm2_per_V_s": [150, 350, 350], "weighted_mobility_300K_cm2_per_V_s": 95, "diffusion_coefficient_300K_cm2_per_s": 7.2, "momentum_relaxation_time_300K_fs": 76, "acoustic_branches_share_of_resistance_to_nearest_5_percent": 25, "conductivity_mass_300K_in_electron_masses": 0.47, "principal_conductivity_mass_300K_in_electron_masses": [0.37, 0.4, 0.85], "density_of_states_mass_of_all_valleys_300K_in_electron_masses": 0.48, "effective_density_of_states_300K_1e19_per_cm3": 0.84, "modelled_seebeck_coefficient_at_1e18_per_cm3_300K_microvolt_per_K": -350, "modelled_highest_power_factor_300K_microwatt_per_cm_K2": 10, "electronic_permittivity": 4.2, "static_permittivity": 8.9, "highest_phonon_energy_meV": 119}, "structure": {"cell": {"a": 9.765, "b": 6.091, "c": 7.182, "beta": 132.7}, "sites": [["Al", "2a", 0, 0, 0], ["Al", "2a", 0.0951, 0, 0.6771], ["Al", "2a", 0.5158, 0, 0.004], ["Al", "4b", 0.2637, 0.2519, 0.5113], ["Al", "4b", 0.3422, 0.2446, 0.1726], ["B", "2a", 0.5887, 0, 0.6741], ["N", "2a", 0.3235, 0, 0.0039], ["N", "2a", 0.4203, 0, 0.6709], ["N", "2a", 0.7938, 0, 0.9766], ["N", "2a", 0.9055, 0, 0.6749], ["N", "4b", 0.0727, 0.2707, 0.5221], ["N", "4b", 0.1504, 0.2458, 0.1743]], "relaxed_in": "r²SCAN", "starting_structure": "an ordered model of a disordered alloy, made by putting other elements into a structure from the Materials Project or the Crystallography Open Database and relaxing it with the learned potential PET-OMat"}, "ground_state": {"method": "r²SCAN", "program": "our DFT code", "energy_above_hull_meV_per_atom": 136, "magnetic_order": "none"}, "notes_on_the_results": {"notes": ["The electrons lie in one valley at Γ. The band's next minimum is 0.45 eV further from the gap, in one valley at the zone-boundary point k = (1, 0, −0.5) in the cell's reciprocal vectors.", "The Seebeck coefficient and the power factor are from a model with these carriers alone, in which the conductivity is a power of the energy, fitted to the Boltzmann equation's solution. The power factor is the highest within the doping that the model covers, at about 9 × 10¹⁸ per cm³. The model leaves out scattering by dopants, screening by their carriers, and phonon drag. In our tests on 19 samples of seven crystals, within the doping that it covers, the model gave 0.3 to 1.4 times the measured Seebeck coefficients, and typically 0.8 times. It gave 1.2 to 6 times four measured power factors. Whether a crystal with so wide a gap can be doped that far isn't calculated. With a third as many wavevectors the power factor is 17% higher.", "With PBEsol's own bands (conductivity mass 0.48 mₑ) and electronic permittivity (4.7), the mobility would be about the same. With a third as many wavevectors for the carriers, the mobility is 15% higher, so a finer mesh would probably lower it further. That is for the mean. The coarser mesh gives principal values of 190, 390 and 400."]}, "run_times": {"this_property": ["ABINIT, PBEsol search for band valleys with its ground state (16 atoms): 9.4 min on 32 vCPUs (Intel Xeon).", "ABINIT, PBEsol DFPT electron–phonon coupling with its ground state and iterative Boltzmann mobilities (16 atoms, 3×3×3 q-mesh, k-meshes up to 36×36×30 near the band edge): 8.6 h on 60 vCPUs (Intel Xeon)."]}}